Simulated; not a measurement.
{"formula": "MgWO4", "space_group": "Pbcn", "property": "relaxed structure and formation energy", "method": {"name": "r²SCAN", "program": "dft", "known_error": "On oxides and halides in our tests, it missed measured formation enthalpies by 0.07 eV per atom and volumes by 1% on average. Its competing phases and elements may have used any of our builds. Put on one zero, their energies agreed within 0.13 meV per atom in nine of ten, but about one magnetic run in fifty ended in another state."}, "notes": ["A learned potential took the relaxation's first steps, and DFT finished it. No distortion of lower symmetry was looked for, except any that an order of spins or orbitals brings, so the crystal may be unstable against one.", "The values with spin–orbit coupling rest on a further run, with no atom moved. All the others leave it out.", "The hull is built from a list of measured and predicted phases of these elements, in the same method. Most of those were relaxed by a learned potential and then loosely by DFT, which in a few left the potential's cell as it was.", "In our tests the cohesive energies of 22 transition metals missed by 0.4 eV per atom on average, and a compound carries its elements' errors in proportion.", "A label such as O1 counts that element's sites, in the structure's order.", "The formation energy is relative to hcp Mg, bcc W and O₂ molecules.", "In a wide-gap oxide of Ti, V, Nb, Ta, Mo or W, the gap in r²SCAN is typically 0 to 15% below the measured edge of absorption, by our tests."], "structure": {"cell": {"a": 4.691, "b": 5.733, "c": 9.952}, "sites": [["Mg", "4a", 0, 0, 0], ["W", "4c", 0, 0.3546, 0.25], ["O", "8d", 0.1941, 0.2765, 0.0953], ["O", "8d", 0.2425, 0.0484, 0.3258]], "relaxed_in": "r²SCAN", "before_relaxation": {"source": "a calculated one from the Alexandria database", "space_group": "Pbcn", "cell": {"a": 4.751, "b": 5.721, "c": 10.239}, "sites": [["Mg", "4a", 0, 0, 0], ["W", "4c", 0, 0.3377, 0.25], ["O", "8d", 0.1931, 0.2818, 0.0925], ["O", "8d", 0.2388, 0.0479, 0.3235]]}}, "values": {"formation_energy_eV_per_atom": -2.605, "energy_above_hull_meV_per_atom": 49, "cohesive_energy_eV_per_atom": 6.11, "band_gap_eV": 3.39, "gap_is_direct": false, "least_direct_gap_eV": 3.41, "density_g_per_cm3": 6.75, "volume_Å3_per_atom": 11.15, "magnetic_order": "none", "formation_energy_with_spin_orbit_eV_per_atom": -2.596, "band_gap_with_spin_orbit_eV": 3.31, "least_direct_gap_with_spin_orbit_eV": 3.32, "dimensions_of_bonding": 3, "is_polar": false, "nearest_neighbours_Å": {"W–O": 1.81, "Mg–O": 2.06}, "neighbours": {"Mg": "6 O (2 at 2.06, 2 at 2.09 and 2 at 2.15 Å) [MgO₆ octahedron, angles 76 to 104°]", "W": "6 O (2 at 1.81, 2 at 1.84 and 2 at 2.22 Å) [WO₆ octahedron, uneven bonds, angles 76 to 104°]", "O1": "1 W at 1.84 Å and 2 Mg at 2.06 and 2.15 Å", "O2": "2 W at 1.81 and 2.22 Å and 1 Mg at 2.09 Å"}, "shortest_distances_of_other_pairs_Å": {"Mg–W": 3.21, "Mg–Mg": 3.7, "W–W": 3.7}, "lowest_mixture_of_other_formulas": [{"formula": "Mg3WO6", "space_group": "R-3", "share_of_atoms": 0.556, "formation_energy_eV_per_atom": -2.749, "structure_is_from": "Alexandria"}, {"formula": "WO3", "space_group": "Pbcn", "share_of_atoms": 0.444, "formation_energy_eV_per_atom": -2.313, "structure_is_from": "the Materials Project"}], "energy_above_that_mixture_meV_per_atom": -50}, "measured": ["Measured on MgWO4 (P2/c): band gap 4.95 eV (77 K, excitation threshold of thermally stimulated luminescence).", "Measured on MgWO4 (wolframite, monoclinic, P2/c): band gap 4.06 eV.", "Measured on MgWO4 (wolframite, P2/c): band gap 4.06 eV (direct, optical absorption).", "Measured on MgWO4 (P2/c): density 6.89 g/cm³.", "Measured on MgWO4 (P2/c): formation enthalpy -345.2 kcal/mol (298 K).", "Measured on MgWO4 (P2/c): formation enthalpy -2.619 eV/atom (298 K).", "Measured on MgWO4 (P2/c): formation enthalpy -345.2 kcal/mol, or -2.495 eV/atom (298 K).", "Measured on MgWO4 (P2/c): optical gap 4.17 eV (at an unstated temperature, by ultraviolet–visible spectroscopy, on a sample made by solid-state reaction).", "Measured on MgWO4 (P2/c): volume 10.98 Å³/atom (diffraction)."], "notes_on_the_results": {"notes": ["Through its 6 O, Mg shares edges with 2 W, and corners with 4 Mg (Mg–O–Mg 123°) and 4 W. Through its 6 O, W shares edges with 2 Mg, and corners with 4 Mg and 4 W (W–O–W 133°).", "The crystal lies 49 meV per atom above another structure of this formula, a measured one (COD 9013903) in space group P2/c. That structure has a formation energy of −2.655 eV per atom and 10.9 Å³ per atom, and is listed with 12 atoms in its primitive cell. On its own mesh of k-points, that structure's gap is 3.8 eV in r²SCAN.", "No moments survive from a start with parallel spins.", "The band gap is indirect, from a point near k = (0.14, 0, 0) to a point near k = (0, 0.2, 0). At their nearest, the two edges' k-points lie 0.29 Å⁻¹ apart. The least direct gap lies at a point near k = (0.14, 0, 0). Here k is in the reciprocal axes of the conventional cell."]}, "run_times": {"relaxation_and_ground_state": ["The learned potential PET-MAD, first guess at the structure, which DFT may not use (24 atoms): 11 s on 4 vCPUs (AMD EPYC).", "r²SCAN single point, 3 runs (24 atoms): from 9 s (24 k-points) to 16 s (144 k-points) on 4 vCPUs (AMD EPYC), summing to 38 s.", "r²SCAN relaxation (24 atoms, 36 k-points, 5 steps): 9 s on 16 vCPUs (AMD EPYC).", "r²SCAN single point with band energies (24 atoms, 36 k-points, bands at 74 k-points): 13 s on 16 vCPUs (AMD EPYC).", "r²SCAN single point with band energies (24 atoms, 36 k-points, bands at 15 k-points): 11 s on 4 vCPUs (AMD EPYC).", "r²SCAN+SOC single point with band energies (24 atoms, 24 k-points, bands at 16 k-points): 16 s on 16 vCPUs (AMD EPYC).", "Together these used 14 vCPU-minutes."]}}